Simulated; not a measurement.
{"formula": "C10H9F3N2O", "space_group": "P2_1", "property": "relaxed structure and formation energy", "method": {"name": "r²SCAN+rVV10", "program": "dft", "known_error": "On molecular and organic crystals with hydrogen in our tests, none with a Hubbard U, it put 14 formation energies 0.1 eV per atom below their measured enthalpies, and made volumes 5% too small, on average. Its competing phases and elements may have used any of our builds. Put on one zero, their energies agreed within 0.13 meV per atom in nine of ten, but about one magnetic run in fifty ended in another state."}, "notes": ["The hull is built from a list of measured and predicted phases of these elements, in the same method. Most of those were relaxed by a learned potential and then loosely by DFT, which in a few left the potential's cell as it was.", "The formation energy leaves out zero-point energy, which matters with so much hydrogen, and in our tests those of compounds rich in N–H bonds lay 0.06 to 0.19 eV per atom below their measured enthalpies.", "The cohesive energy is relative to free atoms, and not to free molecules.", "An organic compound can lie far above the hull and still keep, since its bonds change only over high barriers.", "The groups are judged by their atoms' distances, and leave out bonds to metals.", "A label such as C1 counts that element's sites, in the structure's order.", "The formation energy is relative to graphite, H₂ molecules, O₂ molecules, N₂ molecules and F₂ molecules.", "Our list of phases has no other structure of this formula, so none was compared.", "In a crystal of molecules, the gap in r²SCAN+rVV10 was typically 35 to 45% narrower than by G₀W₀ in our tests."], "structure": {"cell": {"a": 9.002, "b": 5.303, "c": 10.361, "beta": 110.46}, "sites": [["C", "2a", 0.1515, 0, 0.0376], ["C", "2a", 0.1627, 0.9438, 0.9104], ["C", "2a", 0.1985, 0.6981, 0.4013], ["C", "2a", 0.2063, 0.7826, 0.6481], ["C", "2a", 0.2361, 0.2015, 0.1144], ["C", "2a", 0.2596, 0.088, 0.8584], ["C", "2a", 0.2749, 0.0184, 0.7284], ["C", "2a", 0.2978, 0.7739, 0.5487], ["C", "2a", 0.3308, 0.3489, 0.0627], ["C", "2a", 0.3436, 0.2924, 0.9364], ["H", "2a", 0.077, 0.8848, 0.0763], ["H", "2a", 0.0791, 0.8052, 0.5936], ["H", "2a", 0.0964, 0.7856, 0.8517], ["H", "2a", 0.2299, 0.2428, 0.2148], ["H", "2a", 0.2241, 0.6124, 0.7107], ["H", "2a", 0.3959, 0.5069, 0.1222], ["H", "2a", 0.4071, 0.4604, 0.6358], ["H", "2a", 0.4217, 0.4032, 0.8991], ["H", "2a", 0.4372, 0.0698, 0.515], ["O", "2a", 0.4325, 0.6173, 0.5952], ["N", "2a", 0.3433, 0.0339, 0.5458], ["N", "2a", 0.3509, 0.1508, 0.6668], ["F", "2a", 0.0694, 0.844, 0.3471], ["F", "2a", 0.1482, 0.4582, 0.3956], ["F", "2a", 0.2852, 0.7155, 0.3191]], "relaxed_in": "r²SCAN+rVV10", "before_relaxation": {"source": "a measured one from the Crystallography Open Database", "space_group": "P2_1", "cell": {"a": 9.1, "b": 5.403, "c": 10.451, "beta": 108.14}, "sites": [["C", "2a", 0.1519, 0, 0.0446], ["C", "2a", 0.1637, 0.942, 0.919], ["C", "2a", 0.1981, 0.6892, 0.4152], ["C", "2a", 0.211, 0.7734, 0.6601], ["C", "2a", 0.2358, 0.1949, 0.1175], ["C", "2a", 0.2622, 0.0783, 0.8657], ["C", "2a", 0.2782, 0.0059, 0.7351], ["C", "2a", 0.2974, 0.7649, 0.5561], ["C", "2a", 0.3317, 0.3341, 0.065], ["C", "2a", 0.3455, 0.2758, 0.9398], ["H", "2a", 0.086, 0.9056, 0.0807], ["H", "2a", 0.0979, 0.7875, 0.6169], ["H", "2a", 0.1048, 0.8093, 0.8688], ["H", "2a", 0.2278, 0.2337, 0.2037], ["H", "2a", 0.2338, 0.6266, 0.7197], ["H", "2a", 0.3879, 0.4695, 0.1148], ["H", "2a", 0.407, 0.4868, 0.634], ["H", "2a", 0.4119, 0.3707, 0.9045], ["H", "2a", 0.425, 0.0468, 0.526], ["O", "2a", 0.4291, 0.6102, 0.5947], ["N", "2a", 0.3409, 0.0198, 0.5493], ["N", "2a", 0.3514, 0.1374, 0.6715], ["F", "2a", 0.0705, 0.8275, 0.3688], ["F", "2a", 0.1516, 0.4534, 0.4124], ["F", "2a", 0.2774, 0.7084, 0.3268]]}}, "values": {"formation_energy_eV_per_atom": -0.374, "energy_above_hull_meV_per_atom": 319, "cohesive_energy_eV_per_atom": 4.9, "band_gap_eV": 3.04, "gap_is_direct": false, "least_direct_gap_eV": 3.05, "density_g_per_cm3": 1.65, "volume_Å3_per_atom": 9.27, "magnetic_order": "none", "covalent_groups_of_non_metals_per_formula_unit": {"C10H9F3N2O": 1}, "dimensions_of_bonding": 0, "is_polar": true, "nearest_neighbours_Å": {"H–O": 0.99, "H–N": 1.02, "C–H": 1.08, "C–N": 1.29, "C–F": 1.34, "C–C": 1.39, "C–O": 1.41}, "neighbours": {"C1, C2, C5, C9 and C10": "1 H at 1.08 to 1.09 Å and 2 C at 1.39 to 1.40 Å (C–C–C 120 to 121°)", "C3": "3 F at 1.34 Å and 1 C at 1.53 Å", "C4": "2 H at 1.09 Å (108° apart) and 2 C at 1.51 and 1.53 Å (C–C–C 101°)", "C6": "3 C (2 at 1.40 and 1 at 1.45 Å)", "C7": "1 N at 1.29 Å and 2 C at 1.45 and 1.51 Å", "C8": "1 O at 1.41 Å, 1 N at 1.44 Å and 2 C at 1.53 Å", "H1, H2, H3, H4, H5, H6 and H8": "1 C at 1.08 to 1.09 Å", "H7": "1 O at 0.99 Å, facing 1 N at 1.78 Å (O–H···N 166°)", "H9": "1 N at 1.02 Å, facing 1 O at 1.92 Å (N–H···O 163°)", "O": "1 H at 0.99 Å and 1 C at 1.41 Å", "N1": "1 H at 1.02 Å, 1 N at 1.38 Å and 1 C at 1.44 Å (N–N–C 110°)", "N2": "1 C at 1.29 Å and 1 N at 1.38 Å (C–N–N 110°)", "F1, F2 and F3": "1 C at 1.34 Å"}, "lowest_mixture_of_other_formulas": [{"formula": "NH4HF2", "space_group": "Pmna", "share_of_atoms": 0.48, "formation_energy_eV_per_atom": -1.183, "structure_is_from": "the Materials Project"}, {"formula": "C", "share_of_atoms": 0.38}, {"formula": "NH4HCO3", "space_group": "Pccn", "share_of_atoms": 0.1, "formation_energy_eV_per_atom": -0.965, "structure_is_from": "the Materials Project"}, {"formula": "C3H3O3N3", "space_group": "C2/c", "share_of_atoms": 0.04, "formation_energy_eV_per_atom": -0.711, "structure_is_from": "the Materials Project"}], "energy_above_that_mixture_meV_per_atom": 319}, "measured": ["Measured at 100 K: a = 9.100 Å, b = 5.403 Å, c = 10.451 Å and β = 108.14° (Asiri et al., Acta Crystallographica E, 2011; COD 2231434). The relaxed volume is 5.1% smaller. In the measured cell, the relaxed fractional coordinates put every atom within 0.26 Å of its measured place."], "notes_on_the_results": {"notes": ["DFT reaches this structure both by itself and after a learned potential has taken the relaxation's first steps. No distortion of lower symmetry was looked for, except any that an order of spins or orbitals brings, so the crystal may be unstable against one.", "Its volume ends 5% smaller than in the measured structure from which it began. The calculation leaves out thermal and zero-point expansion.", "The strongest bonds, judged by their lengths, form separate C₁₀H₉ON₂F₃ groups, and the shortest contact between those is H–N at 1.78 Å. Between atoms other than H it is O–N at 2.75 Å.", "No moments survive from a start with parallel spins.", "The band gap is indirect, from the zone-boundary point k = (0.5, 0, 0) to the zone-boundary point k = (0, 0, 0.5). The least direct gap lies at the zone-boundary point k = (0, 0, 0.5). Here k is in the reciprocal axes of the conventional cell."]}, "run_times": {"relaxation_and_ground_state": ["The learned potential PET-MAD, first guess at the structure, which DFT may not use (50 atoms): 39 s on 4 vCPUs (AMD EPYC).", "r²SCAN+rVV10 single point, 2 runs (50 atoms, 24 k-points, spin-polarised): 15 to 16 s each on 16 vCPUs (AMD EPYC).", "r²SCAN+rVV10 relaxation, 4 runs (50 atoms): from 13 s (24 k-points, 2 steps) to 43 s (24 k-points, 13 steps) on 16 vCPUs (AMD EPYC), summing to 1.8 min.", "r²SCAN+rVV10 single point with band energies, 3 runs (50 atoms, 24 k-points): from 10 s (bands at 10 k-points) to 28 s (bands at 74 k-points) on 16 vCPUs (AMD EPYC), summing to 55 s.", "Together these used 55 vCPU-minutes."]}}